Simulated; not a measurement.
{"material": "β-In₀.₂₅Ga₁.₇₅O₃/β-Al₀.₂₅In₀.₂₅Ga₁.₅O₃ on β-Al₀.₂₅In₀.₂₅Ga₁.₅O₃(001)", "family": "junctions of β-Ga₂O₃'s alloys", "design": {"substrate": "beta-Al0.25In0.25Ga1.5O3", "face": "001", "first": "beta-In0.25Ga1.75O3", "second": "beta-Al0.25In0.25Ga1.5O3"}, "junction": "β-In₀.₂₅Ga₁.₇₅O₃/β-Al₀.₂₅In₀.₂₅Ga₁.₅O₃ on β-Al₀.₂₅In₀.₂₅Ga₁.₅O₃(001)", "structure": "β-gallia", "substrate": "β-Al₀.₂₅In₀.₂₅Ga₁.₅O₃", "face": "(001)", "method": {"program": "dft", "version": "0.2.0 for most permittivities and relaxations of superlattices", "settings": "PAW at 520 eV. Each layer is relaxed in r²SCAN as a strained bulk crystal. Its band edges are those of a dielectric-dependent hybrid, which is PBE0 with its share of exact exchange set once to the inverse of the layer's electronic permittivity in r²SCAN. r²SCAN adds the shifts from a finer k-mesh and from spin–orbit coupling. The potentials at the atoms of an r²SCAN superlattice line up the two layers, whose middles are held while the interfaces relax, and the barriers are the mean of its two interfaces'."}, "check_against_measurements": {"summary": "The barrier for electrons was compared with 10 measured junctions of β-(Al,Ga)₂O₃ on β-Ga₂O₃ (Bhuiyan et al., 2020, 2021 and 2023; Wakabayashi et al., 2018), each a valence offset from photoemission plus measured gaps, with up to 52% Al, which was rounded to eighths. Its mean error was 0.07 eV in a value and 0.12 eV in a change between two junctions, but nine of the ten come from one laboratory and are uncertain by 0.15 to 0.2 eV, and four are on (100), which isn't offered here since its calculated value depends by up to 0.2 eV on where the alloy's cell is cut. The barrier for holes, on which the type of alignment rests, failed its check, and the face's effect, alloys with In or more Al, other substrates and the gaps are unchecked.", "properties": {"barrier for electrons": {"bar": "met", "least_change_taken_as_resolved": "0.2 eV"}}, "failed": {"barrier for holes": "an error in a change of 0.133 eV, against a bar of 0.06 and 0.125 for predicting no change"}}, "warnings": "An alloy is one small ordered cell, the interfaces are undoped, and the atoms don't vibrate. Whether a layer could be grown, or would relax its strain, separate or take another structure, is untested.", "definitions": "The barrier for electrons is the second layer's conduction edge less the first's, and that for holes is the first's valence edge less the second's. Of the four methods, the last is the result, and the only one that the check against measurements speaks of. The substrate only sets the lattice in the plane. Strain is positive under tension, against a lattice that in an alloy is interpolated linearly between calculated ones.", "barriers_from_the_first_layer_into_the_second_eV": {"r²SCAN": {"electrons": 0.144, "holes": -0.065}, "HSE06": {"electrons": 0.129, "holes": -0.066}, "dielectric-dependent hybrid": {"electrons": 0.16, "holes": -0.012}, "that hybrid with spin–orbit coupling": {"electrons": 0.16, "holes": -0.012}}, "calculated_alignment": "between straddling and staggered, as one barrier is under 0.1 eV", "layers": [{"material": "β-In₀.₂₅Ga₁.₇₅O₃", "is_an_ordered_model_of_an_alloy": true, "strains_along_the_cell_vectors_in_the_plane_percent": [-0.45, -0.52], "principal_strains_in_the_plane_percent": [-0.52, -0.45], "strain_along_the_growth_percent": 0.47, "mean_bonds_A": {"In–O": 2.139, "Ga–O": 2.007, "Ga–O in tetrahedra": 1.846}, "electronic_permittivity_r2scan": 3.81, "share_of_exact_exchange": 0.262, "orbitals_of_the_edges_r2scan": {"valence": {"O 2p": 0.982, "Ga 4p": 0.006, "Ga 3d": 0.006}, "conduction": {"O 2s": 0.309, "O 2p": 0.014, "In 5s": 0.107, "Ga 4s": 0.556, "Ga 4p": 0.012}}, "gap_eV": {"r²SCAN": 2.815, "HSE06": 3.945, "dielectric-dependent hybrid": 4.78, "that hybrid with spin–orbit coupling": 4.781}, "structure_before_relaxing_A": {"symbols": ["O", "O", "O", "O", "O", "O", "O", "O", "O", "O", "O", "O", "In", "Ga", "Ga", "Ga", "Ga", "Ga", "Ga", "Ga"], "cell": [[12.38, 0.0, 0.0], [0.0, 3.07, 0.0], [-1.354652, 0.0, 5.719876]], "positions": [[1.893688, 0.0, 0.629186], [8.083688, 1.535, 0.629186], [5.792335, 0.0, 1.470008], [11.982335, 1.535, 1.470008], [9.646277, 0.0, 2.499586], [3.456277, 1.535, 2.499586], [1.379071, 0.0, 3.22029], [7.569071, 1.535, 3.22029], [5.233014, 0.0, 4.249868], [-0.956986, 1.535, 4.249868], [9.13166, 0.0, 5.09069], [2.94166, 1.535, 5.09069], [7.745439, 0.0, 1.796041], [1.555439, 1.535, 1.796041], [3.279909, 0.0, 3.923835], [9.469909, 1.535, 3.923835], [10.988096, 0.0, 1.172575], [4.798096, 1.535, 1.172575], [0.037252, 0.0, 4.547302], [6.227252, 1.535, 4.547302]]}, "structure_after_relaxing_A": {"symbols": ["O", "O", "O", "O", "O", "O", "O", "O", "O", "O", "O", "O", "In", "Ga", "Ga", "Ga", "Ga", "Ga", "Ga", "Ga"], "cell": [[12.38, 0.0, 0.0], [0.0, 3.07, 0.0], [-1.349505, 0.0, 5.730027]], "positions": [[1.901733, -0.0, 0.644215], [8.133586, 1.535, 0.479828], [5.624265, -0.0, 1.377366], [12.019399, 1.535, 1.493143], [9.766082, 0.0, 2.59394], [3.403801, 1.535, 2.483382], [1.370646, -0.0, 3.223596], [7.614262, 1.535, 3.351192], [5.188043, 0.0, 4.192958], [-0.891846, 1.535, 4.314698], [9.258341, 0.0, 5.164602], [2.91187, 1.535, 5.033338], [7.709358, -0.0, 1.817987], [1.528632, 1.535, 1.813066], [3.259694, -0.0, 3.879884], [9.570554, 1.535, 4.015565], [11.041215, 0.0, 1.226084], [4.649783, 1.535, 1.09546], [0.083242, 0.0, 4.58805], [6.162288, 1.535, 4.511919]]}}, {"material": "β-Al₀.₂₅In₀.₂₅Ga₁.₅O₃", "is_an_ordered_model_of_an_alloy": true, "strains_along_the_cell_vectors_in_the_plane_percent": [0.0, 0.0], "principal_strains_in_the_plane_percent": [0.0, 0.0], "strain_along_the_growth_percent": 0.16, "mean_bonds_A": {"In–O": 2.14, "Al–O": 1.955, "Ga–O": 2.011, "Ga–O in tetrahedra": 1.848}, "electronic_permittivity_r2scan": 3.71, "share_of_exact_exchange": 0.27, "orbitals_of_the_edges_r2scan": {"valence": {"O 2p": 0.985, "Ga 3d": 0.011}, "conduction": {"O 2s": 0.302, "O 2p": 0.036, "In 5s": 0.122, "Al 3s": 0.038, "Ga 4s": 0.487, "Ga 4p": 0.013}}, "gap_eV": {"r²SCAN": 2.893, "HSE06": 4.008, "dielectric-dependent hybrid": 4.928, "that hybrid with spin–orbit coupling": 4.929}, "structure_before_relaxing_A": {"symbols": ["O", "O", "O", "O", "O", "O", "O", "O", "O", "O", "O", "O", "In", "Al", "Ga", "Ga", "Ga", "Ga", "Ga", "Ga"], "cell": [[12.38, 0.0, 0.0], [0.0, 3.07, 0.0], [-1.348384, 0.0, 5.68015]], "positions": [[1.894378, 0.0, 0.624816], [8.084378, 1.535, 0.624816], [5.793945, 0.0, 1.459799], [11.983945, 1.535, 1.459799], [9.649016, 0.0, 2.482226], [3.459016, 1.535, 2.482226], [1.3826, 0.0, 3.197924], [7.5726, 1.535, 3.197924], [5.23767, 0.0, 4.220351], [-0.95233, 1.535, 4.220351], [9.137238, 0.0, 5.055333], [2.947238, 1.535, 5.055333], [7.747407, 0.0, 1.783567], [1.557407, 1.535, 1.783567], [3.284208, 0.0, 3.896583], [9.474208, 1.535, 3.896583], [10.989381, 0.0, 1.164431], [4.799381, 1.535, 1.164431], [0.042234, 0.0, 4.515719], [6.232234, 1.535, 4.515719]]}, "structure_after_relaxing_A": {"symbols": ["O", "O", "O", "O", "O", "O", "O", "O", "O", "O", "O", "O", "In", "Al", "Ga", "Ga", "Ga", "Ga", "Ga", "Ga"], "cell": [[12.38, 0.0, 0.0], [0.0, 3.07, 0.0], [-1.350723, 0.0, 5.689154]], "positions": [[1.855267, 0.0, 0.689841], [8.114694, 1.535, 0.459941], [5.616814, 0.0, 1.367651], [12.089455, 1.535, 1.506473], [9.784693, -0.0, 2.576974], [3.341977, 1.535, 2.42601], [1.357458, 0.0, 3.165947], [7.619156, 1.535, 3.327483], [5.161015, -0.0, 4.138998], [-0.874483, 1.535, 4.291693], [9.281339, -0.0, 5.152354], [2.883675, 1.535, 4.986502], [7.722464, 0.0, 1.797744], [1.530525, 1.535, 1.805012], [3.231987, -0.0, 3.832072], [9.588934, 1.535, 4.002942], [11.103322, -0.0, 1.247394], [4.640288, 1.535, 1.086315], [0.102582, -0.0, 4.574603], [6.141607, 1.535, 4.45559]]}}], "superlattice": {"thicknesses_A": {"β-Al₀.₂₅In₀.₂₅Ga₁.₅O₃": 14.2, "β-In₀.₂₅Ga₁.₇₅O₃": 14.3}, "atoms_held": [1, 4, 7, 10, 13, 16, 19, 21, 23, 25, 26, 28, 31, 34, 37, 39, 41, 44, 46, 48, 51, 53, 54, 56, 58, 60, 63, 66, 69, 72, 75, 78, 80, 82, 85, 88, 91, 93, 95, 98], "structure_before_relaxing_A": {"symbols": ["O", "O", "O", "O", "O", "O", "O", "O", "O", "O", "O", "O", "O", "O", "O", "O", "O", "O", "O", "O", "O", "O", "O", "O", "O", "O", "O", "O", "O", "O", "In", "In", "In", "Al", "Al", "Al", "Ga", "Ga", "Ga", "Ga", "Ga", "Ga", "Ga", "Ga", "Ga", "Ga", "Ga", "Ga", "Ga", "Ga", "O", "O", "O", "O", "O", "O", "O", "O", "O", "O", "O", "O", "O", "O", "O", "O", "O", "O", "O", "O", "O", "O", "O", "O", "O", "O", "O", "O", "O", "O", "In", "In", "Ga", "Ga", "Ga", "Ga", "Ga", "Ga", "Ga", "Ga", "Ga", "Ga", "Ga", "Ga", "Ga", "Ga", "Ga", "Ga", "Ga", "Ga"], "cell": [[12.38, 0.0, 0.0], [0.0, 3.07, 0.0], [5.62943, 0.0, 28.547952]], "positions": [[1.855267, 0.0, 0.689841], [12.884544, 0.0, 6.378995], [11.533821, 0.0, 12.068149], [8.114694, 1.535, 0.459941], [6.763971, 1.535, 6.149095], [5.413248, 1.535, 11.838249], [5.616814, 0.0, 1.367651], [4.266091, 0.0, 7.056805], [2.915368, 0.0, 12.745959], [12.089455, 1.535, 1.506473], [10.738732, 1.535, 7.195627], [9.388009, 1.535, 12.884781], [9.784693, 0.0, 2.576974], [8.43397, 0.0, 8.266128], [7.083247, 0.0, 13.955282], [3.341977, 1.535, 2.42601], [1.991254, 1.535, 8.115164], [13.020531, 1.535, 13.804318], [1.357458, 0.0, 3.165947], [12.386735, 0.0, 8.855101], [7.619156, 1.535, 3.327483], [6.268433, 1.535, 9.016637], [5.161015, 0.0, 4.138998], [3.810292, 0.0, 9.828152], [11.505517, 1.535, 4.291693], [10.154794, 1.535, 9.980847], [9.281339, 0.0, 5.152354], [7.930616, 0.0, 10.841508], [2.883675, 1.535, 4.986502], [13.912952, 1.535, 10.675656], [7.722464, 0.0, 1.797744], [6.371741, 0.0, 7.486898], [5.021018, 0.0, 13.176052], [1.530525, 1.535, 1.805012], [12.559802, 1.535, 7.494166], [11.209079, 1.535, 13.18332], [3.231987, 0.0, 3.832072], [1.881264, 0.0, 9.521226], [9.588934, 1.535, 4.002942], [8.238211, 1.535, 9.692096], [11.103322, 0.0, 1.247394], [9.752599, 0.0, 6.936548], [8.401876, 0.0, 12.625702], [4.640288, 1.535, 1.086315], [3.289565, 1.535, 6.775469], [14.318842, 1.535, 12.464623], [12.482582, 0.0, 4.574603], [11.131859, 0.0, 10.263757], [6.141607, 1.535, 4.45559], [4.790884, 1.535, 10.144744], [10.230173, 0.0, 17.732113], [8.880668, 0.0, 23.46214], [4.082026, 1.535, 17.567726], [15.112521, 1.535, 23.297753], [13.952705, 0.0, 18.465264], [12.6032, 0.0, 24.195291], [7.967839, 1.535, 18.581041], [6.618334, 1.535, 24.311068], [5.714522, 0.0, 19.681838], [16.745017, 0.0, 25.411865], [11.732241, 1.535, 19.57128], [10.382736, 1.535, 25.301307], [11.048591, 0.0, 14.581467], [9.699086, 0.0, 20.311494], [8.349581, 0.0, 26.041521], [4.912207, 1.535, 14.709063], [15.942702, 1.535, 20.43909], [14.593197, 1.535, 26.169117], [14.865988, 0.0, 15.550829], [13.516483, 0.0, 21.280856], [12.166978, 0.0, 27.010883], [8.786099, 1.535, 15.672569], [7.436594, 1.535, 21.402596], [6.087089, 1.535, 27.132623], [6.556286, 0.0, 16.522473], [5.206781, 0.0, 22.2525], [16.237276, 0.0, 27.982527], [12.589815, 1.535, 16.391209], [11.24031, 1.535, 22.121236], [9.890805, 1.535, 27.851263], [16.037798, 0.0, 18.905885], [14.688293, 0.0, 24.635912], [9.857072, 1.535, 18.900964], [8.507567, 1.535, 24.630991], [12.937639, 0.0, 15.237755], [11.588134, 0.0, 20.967782], [10.238629, 0.0, 26.697809], [6.868499, 1.535, 15.373436], [5.518994, 1.535, 21.103463], [16.549489, 1.535, 26.83349], [6.989655, 0.0, 18.313982], [5.64015, 0.0, 24.044009], [12.978223, 1.535, 18.183358], [11.628718, 1.535, 23.913385], [9.761187, 0.0, 15.945921], [8.411682, 0.0, 21.675948], [7.062177, 0.0, 27.405975], [3.460233, 1.535, 15.86979], [14.490728, 1.535, 21.599817], [13.141223, 1.535, 27.329844]]}, "structure_after_relaxing_A": {"symbols": ["O", "O", "O", "O", "O", "O", "O", "O", "O", "O", "O", "O", "O", "O", "O", "O", "O", "O", "O", "O", "O", "O", "O", "O", "O", "O", "O", "O", "O", "O", "In", "In", "In", "Al", "Al", "Al", "Ga", "Ga", "Ga", "Ga", "Ga", "Ga", "Ga", "Ga", "Ga", "Ga", "Ga", "Ga", "Ga", "Ga", "O", "O", "O", "O", "O", "O", "O", "O", "O", "O", "O", "O", "O", "O", "O", "O", "O", "O", "O", "O", "O", "O", "O", "O", "O", "O", "O", "O", "O", "O", "In", "In", "Ga", "Ga", "Ga", "Ga", "Ga", "Ga", "Ga", "Ga", "Ga", "Ga", "Ga", "Ga", "Ga", "Ga", "Ga", "Ga", "Ga", "Ga"], "cell": [[12.38, 0.0, 0.0], [0.0, 3.07, 0.0], [5.62943, 0.0, 28.547952]], "positions": [[1.846748, 0.0, 0.687275], [12.884544, 0.0, 6.378995], [11.536208, 0.0, 12.072079], [8.128623, 1.535, 0.461553], [6.763971, 1.535, 6.149095], [5.406579, 1.535, 11.842892], [5.620908, 0.0, 1.37223], [4.266091, 0.0, 7.056805], [2.910817, 0.0, 12.753195], [12.082554, 1.535, 1.496931], [10.738732, 1.535, 7.195627], [9.390866, 1.535, 12.893936], [9.78613, 0.0, 2.575258], [8.43397, 0.0, 8.266128], [7.081615, 0.0, 13.955374], [3.340031, 1.535, 2.422682], [1.991254, 1.535, 8.115164], [13.024287, 1.535, 13.817536], [1.354919, 0.0, 3.164007], [12.386735, 0.0, 8.855101], [7.619799, 1.535, 3.327569], [6.268433, 1.535, 9.016637], [5.1603, 0.0, 4.139538], [3.810292, 0.0, 9.828152], [11.505626, 1.535, 4.29245], [10.154794, 1.535, 9.980847], [9.281339, 0.0, 5.152354], [7.932672, 0.0, 10.843869], [2.883675, 1.535, 4.986502], [13.912669, 1.535, 10.678602], [7.724362, 0.0, 1.796938], [6.371741, 0.0, 7.486898], [5.012917, 0.0, 13.181838], [1.524982, 1.535, 1.802055], [12.559802, 1.535, 7.494166], [11.215611, 1.535, 13.18906], [3.231049, 0.0, 3.828946], [1.881264, 0.0, 9.521226], [9.589575, 1.535, 4.000959], [8.238211, 1.535, 9.692096], [11.095949, 0.0, 1.234634], [9.752599, 0.0, 6.936548], [8.402938, 0.0, 12.627701], [4.644507, 1.535, 1.087159], [3.289565, 1.535, 6.775469], [14.316265, 1.535, 12.469313], [12.482582, 0.0, 4.574603], [11.132865, 0.0, 10.264888], [6.141607, 1.535, 4.45559], [4.790885, 1.535, 10.145938], [10.235438, 0.0, 17.730851], [8.880668, 0.0, 23.46214], [4.071228, 1.535, 17.563287], [15.112521, 1.535, 23.297753], [13.952705, 0.0, 18.465264], [12.604895, 0.0, 24.194979], [7.967839, 1.535, 18.581041], [6.618322, 1.535, 24.304602], [5.714522, 0.0, 19.681838], [16.747975, 0.0, 25.414351], [11.732241, 1.535, 19.57128], [10.380082, 1.535, 25.298487], [11.042679, 0.0, 14.551871], [9.699086, 0.0, 20.311494], [8.346129, 0.0, 26.046687], [4.914079, 1.535, 14.713402], [15.942702, 1.535, 20.43909], [14.597476, 1.535, 26.17031], [14.852252, 0.0, 15.540139], [13.516483, 0.0, 21.280856], [12.159113, 0.0, 27.001382], [8.793859, 1.535, 15.680808], [7.436594, 1.535, 21.402596], [6.099747, 1.535, 27.131935], [6.558642, 0.0, 16.524457], [5.206781, 0.0, 22.2525], [16.261425, 0.0, 27.994865], [12.582211, 1.535, 16.386418], [11.24031, 1.535, 22.121236], [9.879333, 1.535, 27.846278], [16.037798, 0.0, 18.905885], [14.69295, 0.0, 24.638132], [9.857072, 1.535, 18.900964], [8.50334, 1.535, 24.633923], [12.919922, 0.0, 15.230163], [11.588134, 0.0, 20.967782], [10.23274, 0.0, 26.691528], [6.877597, 1.535, 15.379765], [5.518994, 1.535, 21.103463], [16.561764, 1.535, 26.841327], [6.991046, 0.0, 18.316218], [5.64015, 0.0, 24.044009], [12.976571, 1.535, 18.181757], [11.628718, 1.535, 23.913385], [9.775274, 0.0, 15.940645], [8.411682, 0.0, 21.675948], [7.070037, 0.0, 27.432561], [3.451637, 1.535, 15.865021], [14.490728, 1.535, 21.599817], [13.134373, 1.535, 27.315164]]}}, "run_times": ["r²SCAN relaxation of a strained layer in the DFT code, 2 runs (20 atoms): 36 to 51 s each on 16 vCPUs (AMD EPYC).", "r²SCAN bands and permittivity of a strained layer in the DFT code, 2 runs (20 atoms): 84 to 201 s each on 16 vCPUs (AMD EPYC, Intel Xeon).", "r²SCAN, HSE06, dielectric-dependent hybrid and spin–orbit levels of a strained layer in the DFT code, 2 runs (20 atoms): 71 to 73 s each on 16 vCPUs (AMD EPYC).", "r²SCAN relaxation of the superlattice (100 atoms): 84 s on 16 vCPUs (AMD EPYC)."]}